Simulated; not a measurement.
{"formula": "CaTiN2", "space_group": "Pna2_1", "property": "Bader charges", "method": {"name": "r²SCAN, with Bader's analysis of the density", "program": "our DFT code", "known_error": "In our tests on over 100 crystals, our DFT code's and VASP's mean charges of an element differed by 0.01 e in the median, and by about 0.3 e at most, in perchlorates, where our DFT code's match a calculation with all the electrons."}, "notes": ["Sites are numbered by element in the order of the structure's list, and are given only where an element's atoms differ by 0.05 e or more.", "A Bader charge is not an oxidation state: in a salt it's usually smaller, and in an alloy it also counts how the atoms share the space.", "Our own script averages the atoms' charges, and gives any maximum of the density on a bond between two like atoms of a non-metal or metalloid to those atoms.", "The remaining notes are on the crystal's structure and ground state.", "The gap in r²SCAN is typically 20 to 30% too narrow, by our tests."], "values": {"mean_charges_e": {"Ca": 1.48, "Ti": 2.0, "N": -1.74}, "charges_of_unlike_sites_e": {"N1": -1.7, "N2": -1.78}, "mean_basin_volumes_Å3": {"Ca": 13.1, "Ti": 8.8, "N": 18.4}}, "structure": {"cell": {"a": 6.025, "b": 7.364, "c": 5.288}, "sites": [["Ca", "4a", 0.0871, 0.1206, 0], ["Ti", "4a", 0.0663, 0.6264, 0.0251], ["N", "4a", 0.0449, 0.5929, 0.3797], ["N", "4a", 0.1171, 0.1604, 0.4622]], "relaxed_in": "r²SCAN", "starting_structure": "a calculated one from the Alexandria database"}, "ground_state": {"method": "r²SCAN", "program": "our DFT code", "energy_above_hull_meV_per_atom": 14, "magnetic_order": "none"}, "notes_on_the_results": {"notes": ["The remaining notes are on the crystal's structure and ground state.", "The crystal lies 14 meV per atom above another structure of this formula, a measured one (COD 4002732) in space group Pmmn."]}, "run_times": {"this_property": ["Our DFT code, r²SCAN single point with Bader charges (16 atoms, 160 k-points): 34 s on 4 vCPUs (AMD EPYC)."]}}